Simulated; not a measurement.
{"formula": "Na3Bi(BO3)(PO4)", "space_group": "P2_1/m", "property": "electric field gradients and quadrupole couplings", "method": {"name": "r²SCAN", "program": "dft", "known_error": "In our tests on 74 crystals, 83 quadrupole couplings of various elements lay typically 10% from the measured ones, and within 25% four times in five, though small ones can be far off."}, "notes": ["The gradients are for atoms at rest. Vzz is the tensor's principal value of largest size. A coupling is the size of eQVzz/h, for the isotope's tabulated quadrupole moment Q (Stone, IAEA, INDC(NDS)-0833, 2021, and for Bi arXiv:2503.19488). A site's number counts its element's sites in the structure's order. The gradients are calculated with harder PAW data than usual, which can change the gradients at elements other than Bi by about a tenth.", "Spin–orbit coupling is left out, which can move the gradients at and beside Bi. In our tests it moved some heavy elements' by next to nothing, and Bi's in Bi₂Se₃ by over half.", "The remaining notes are on the crystal's structure and ground state.", "With spin–orbit coupling a gap in r²SCAN is usually too narrow, so it needn't be nearer the real one than the gap without."], "structure": {"cell": {"a": 5.298, "b": 6.982, "c": 9.335, "beta": 91.81}, "sites": [["Na", "2e", 0.2319, 0.25, 0.4397], ["Na", "4f", 0.2489, 0.5084, 0.7356], ["Bi", "2e", 0.7728, 0.25, 0.8592], ["B", "2e", 0.7438, 0.25, 0.5721], ["P", "2e", 0.2792, 0.25, 0.103], ["O", "2e", 0.208, 0.25, 0.9398], ["O", "2e", 0.5261, 0.25, 0.6539], ["O", "2e", 0.5657, 0.25, 0.1211], ["O", "2e", 0.7423, 0.25, 0.4294], ["O", "2e", 0.97, 0.25, 0.6562], ["O", "4f", 0.1637, 0.0753, 0.1798]], "relaxed_in": "r²SCAN", "starting_structure": "a calculated one from the Materials Project"}, "values": {"sites": {"Na1": {"Vzz_1e21_V_per_m2": 1.78, "asymmetry": 0.29, "isotope": "23Na", "quadrupole_coupling_size_MHz": 4.47, "highest_NQR_line_MHz": 2.26}, "Na2": {"Vzz_1e21_V_per_m2": -1.01, "asymmetry": 0.4, "isotope": "23Na", "quadrupole_coupling_size_MHz": 2.53, "highest_NQR_line_MHz": 1.3}, "Bi": {"Vzz_1e21_V_per_m2": -43.0, "asymmetry": 0.31, "Vzz_axis": "towards a neighbouring O", "isotope": "209Bi", "quadrupole_coupling_size_MHz": 439, "highest_NQR_line_MHz": 72.5}, "B": {"Vzz_1e21_V_per_m2": 3.05, "asymmetry": 0.43, "isotope": "11B", "quadrupole_coupling_size_MHz": 2.99, "highest_NQR_line_MHz": 1.54}, "P": {"Vzz_1e21_V_per_m2": -1.74, "asymmetry": 0.38}, "O1": {"Vzz_1e21_V_per_m2": 7.95, "asymmetry": 0.43, "isotope": "17O", "quadrupole_coupling_size_MHz": 4.92, "highest_NQR_line_MHz": 1.43}, "O2": {"Vzz_1e21_V_per_m2": 3.81, "asymmetry": 0.06, "isotope": "17O", "quadrupole_coupling_size_MHz": 2.36, "highest_NQR_line_MHz": 0.707}, "O3": {"Vzz_1e21_V_per_m2": 7.58, "asymmetry": 0.16, "isotope": "17O", "quadrupole_coupling_size_MHz": 4.69, "highest_NQR_line_MHz": 1.4}, "O4": {"Vzz_1e21_V_per_m2": -4.86, "asymmetry": 0.24, "isotope": "17O", "quadrupole_coupling_size_MHz": 3.01, "highest_NQR_line_MHz": 0.892}, "O5": {"Vzz_1e21_V_per_m2": 4.84, "asymmetry": 0.59, "isotope": "17O", "quadrupole_coupling_size_MHz": 2.99, "highest_NQR_line_MHz": 0.848}, "O6": {"Vzz_1e21_V_per_m2": 8.23, "asymmetry": 0.32, "isotope": "17O", "quadrupole_coupling_size_MHz": 5.09, "highest_NQR_line_MHz": 1.5}}}, "ground_state": {"method": "r²SCAN", "program": "dft", "energy_above_hull_meV_per_atom": 28, "magnetic_order": "none"}, "notes_on_the_results": {"notes": ["By Löwdin's projections, Bi's p orbital along the axis of Vzz holds 0.57 electrons, and the two across it 0.49 each on average. These counts move charge from anions to cations, so they compare only between sites with like neighbours, and to about 0.03 electron. In our tests an imbalance of under 0.2 electron followed the gradient poorly.", "The remaining notes are on the crystal's structure and ground state.", "Without spin–orbit coupling, a wide gap in r²SCAN of an oxide of Bi is typically within about 10% of the measured edge of absorption."]}, "run_times": {"this_property": ["r²SCAN single point with electric field gradients (26 atoms, 120 k-points, 800 eV cutoff): 31 s on 16 vCPUs (Intel Xeon).", "r²SCAN single point (26 atoms, 120 k-points): 23 s on 16 vCPUs (Intel Xeon).", "Together these used 14 vCPU-minutes."]}}